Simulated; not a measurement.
{"formula": "GaN0.969P0.031", "space_group": "F-43m", "property": "random alloy", "of": {"alloy": "GaN1-xPx", "x": 0.031}, "method": {"name": "r²SCAN on a special quasirandom cell of 130 atoms, at 0 K and without the entropy of mixing; the gap is HSE06's without spin–orbit coupling, self-consistent on one k-point, plus what a dense mesh adds in the end members, and with degenerate band edges averaged", "program": "The DFT code, and icet 4.0 for the arrangement", "known_error": "In our tests on 14 alloys of tetrahedral semiconductors, the gap (with spin–orbit coupling, where that was calculated) was on average 0.2 eV narrower than the measured one (mostly at low temperature)."}, "notes": ["Among measured and predicted phases the hull is of GaN (P6_3mc) and GaP (F-43m), and lies 7 meV per atom below the end members in this structure, from which the mixing energy is taken.", "In our tests two codes' mixing energies differed by up to 1.3 meV per atom, which here would be 0.09 eV in the interaction parameter.", "The cell holds only 2 P atoms, so it is a rough stand-in for a random alloy, above all for the bowing.", "The distances are means over each shared site's 4 nearest atoms.", "Our list of phases has no other structure of this formula, so none was compared."], "values": {"band_gap_eV": 2.76, "band_gap_with_spin_orbit_eV": 2.76, "gap_type": "direct", "valence_top_at": "Γ", "conduction_bottom_at": "Γ", "bowing_at_this_x_eV": 7.99, "end_members_gaps_in_this_structure_eV": {"GaN": 3.0, "GaP": 2.26}, "mixing_energy_meV_per_atom": 29.4, "interaction_parameter_eV_per_shared_site": 1.97, "formation_energy_eV_per_atom": -0.613, "density_g_per_cm3": 6.03, "volume_Å3_per_atom": 11.59, "volume_above_vegards_law_percent": 0.0, "mean_nearest_neighbour_distances_Å": {"Ga–N": 1.95, "Ga–P": 2.21}}, "structure": {"cell": {"a": 4.527}, "sites": [["Ga", "4a", 0, 0, 0], [{"N": 0.969, "P": 0.031}, "4c", 0.25, 0.25, 0.25]], "relaxed_in": "r²SCAN", "starting_structure": "one between the relaxed GaN and GaP, both begun in the structure of GaN, which is a calculated one from the Open Quantum Materials Database"}, "ground_state": {"method": "r²SCAN", "program": "dft", "energy_above_hull_meV_per_atom": 36}, "notes_on_the_results": {"notes": ["The bowing is of the gap at Γ, which is 3.00 eV in GaN and 2.79 in GaP.", "The structure is the supercell's average, in GaN's symmetry, and the atoms lie up to 0.26 Å from its sites. A learned potential took the relaxation's first steps, and DFT finished it.", "The formation energy is relative to α-Ga, N₂ molecules and black P (measured enthalpies usually start from red P or else from white P, which lies higher)."]}, "run_times": {"this_property": ["r²SCAN single point, 6 runs (2 atoms): from 3 s (7×7×7 k-mesh, spin-polarised) to 9 s (520 k-points) on 4 vCPUs, summing to 30 s.", "r²SCAN relaxation, 2 runs (2 atoms): 4 s (7×7×7 k-mesh, 2 steps) and 4 s (6×6×6 k-mesh, 4 steps) on 4 vCPUs.", "r²SCAN relaxation (130 atoms, 2×2×2 k-mesh, 4 steps): 95 s on 16 vCPUs (AMD EPYC).", "r²SCAN single point with band energies, 7 runs (2 atoms): from 3 s (7×7×7 k-mesh, bands at 96 k-points) to 6 s (65 k-points, bands at 4 k-points) on 4 vCPUs (AMD EPYC), summing to 31 s.", "r²SCAN single point with band energies (130 atoms, 1 k-point, bands at 1 k-point): 19 s on 16 vCPUs (AMD EPYC).", "The learned potential PET-MAD, first guess at the structure, which DFT may not use (2 atoms): 15 s on 4 vCPUs (AMD EPYC).", "The learned potential PET-MAD, relaxations of the shaken end members, with the choice of their supercell (130 atoms): 49 s on 4 vCPUs (Intel Xeon).", "HSE06 single point with band energies, 4 runs (2 atoms, bands at 4 k-points): from 6 s (6×6×6 k-mesh) to 8 s (7×7×7 k-mesh) on 16 vCPUs (AMD EPYC), summing to 27 s.", "icet and the learned potential PET-MAD, search for a special quasirandom structure, and its relaxation to start DFT from (130 atoms): 32 s on 4 vCPUs (Intel Xeon).", "r²SCAN+SOC single point with band energies, 2 runs (2 atoms, 65 k-points, bands at 4 k-points): 6 to 7 s each on 4 vCPUs (AMD EPYC).", "HSE06 single point with unfolded bands (130 atoms, 1 k-point, bands at 1 k-point): 23 min on 16 vCPUs (AMD EPYC).", "Together these used 6.9 vCPU-hours.", "Its runs, timed or not, include those on its pure end members."]}}